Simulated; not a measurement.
{"formula": "CuSn2As3", "space_group": "Cc", "property": "Seebeck coefficient against doping and temperature", "of": {"carriers": "holes"}, "method": {"name": "Boltzmann equation at a constant relaxation time, on HSE06's bands with spin–orbit coupling, as our own script fitted them to its levels and r²SCAN's", "program": "The DFT code and BoltzTraP2 26.3.1", "known_error": "In our tests on five undoped semimetals at 300 K, it had the wrong sign in two, and missed the measured coefficients by 8 to 79 μV/K, while it gave another, Fe₂VAl, a false gap of about 1 eV. In later tests with the DFT code on ScAs and WSi₂, whose bands overlap by over 1 eV, it had the right signs, and missed their small coefficients by up to 7 μV/K. In our tests on 16 doped crystals with gaps under 1 eV in r²SCAN, it missed 66 measured coefficients by 20 μV/K in the median, and nine in ten by under 70."}, "notes": ["BoltzTraP2 interpolated the bands from 644 k-points that symmetry leaves distinct, and misses further points near the edges by about 7 meV.", "The undoped values hang on the gap, and the coefficient above all on the assumption that electrons and holes have the same relaxation time.", "Each mass is that of one parabolic band with as many holes and the same conductivity or Seebeck coefficient. Those are of the holes alone, and count the undoped crystal's own among them.", "The values without an axis are for grains of all orientations side by side. In so low a symmetry the axes are the conductivity's principal ones, which are found anew at each doping and temperature.", "While one sign of carrier conducts, the coefficient depends on how the relaxation time changes with energy, and not on its length. The second set of values has scattering in proportion to the density of states, which in doped crystals missed measurements by more, nearly always falling short, and sometimes had the wrong sign.", "Doping only moves the Fermi level in the static crystal's bands, which is crude at 10²¹ per cm³. Phonon drag and polarons are left out, and whether the crystal can be so doped or so heated isn't calculated."], "caution": "Some of these results are doubtful; see the notes after them.", "values": {"seebeck_coefficient_microvolt_per_K": null}, "structure": {"cell": {"a": 7.182, "b": 12.439, "c": 7.197, "beta": 109.65}, "sites": [["Cu", "4a", 0, 0.0806, 0], ["Sn", "4a", 0.0051, 0.2447, 0.5132], ["Sn", "4a", 0.0246, 0.418, 0.0144], ["As", "4a", 0.353, 0.0829, 0.1248], ["As", "4a", 0.3941, 0.2626, 0.623], ["As", "4a", 0.4086, 0.4317, 0.1547]], "relaxed_in": "r²SCAN+rVV10", "starting_structure": "a calculated one from the Alexandria database"}, "ground_state": {"method": "r²SCAN+rVV10", "program": "dft", "energy_above_hull_meV_per_atom": 0, "magnetic_order": "none"}, "notes_on_the_results": {"notes": ["The fit to HSE06's levels misses by more than our check allows. So the figures are only a guide, and aren't counted as this crystal's values.", "The bands are r²SCAN's, corrected by a fit to HSE06's own levels at 62 k-points. Near the edges the fit misses a point that is left out of it by about 62 meV, on average.", "The bands have a gap of 0.02 eV, against an overlap of 0.03 eV in r²SCAN with spin–orbit coupling. A narrow gap or an overlap can change much with the method, and these results with it. HSE06 was made self-consistent on a thin k-mesh, which can widen a narrow gap by about 0.05 eV.", "Within 0.3 eV of their top, the valence bands have maxima at a point near k = (0.07, 0, −0.02) (2 valleys, with one spin), at a point near k = (0.05, 0.02, 0) (2 valleys, with one spin, 0.26 eV lower) and at a point near k = (0.05, 0.02, 0) (2 valleys, with one spin, 0.28 eV lower). Here k is in the reciprocal axes of the conventional cell. Near the valence band's top the fit misses one of HSE06's own levels by 81 meV, so a valley there may be only the fit's, and the holes' masses and coefficients may be well off. Near the conduction band's bottom the fit misses one of HSE06's own levels by 56 meV. Valleys with a barrier of under 15 meV between them count as one. Where the coupling parts the spins, a valley that is named for a point may lie beside it.", "If the real crystal has a gap, even HSE06 may leave it too narrow or closed, since the structure was relaxed without one, which can move the bonds that set it.", "The undoped crystal's own electrons and holes change the coefficient by 10 μV/K or more up to 10¹⁸ per cm³ at 300 K, up to 10¹⁹ at 600 K and up to 10²⁰ at 900 K, and the second set's often at heavier doping and lower temperature too. Those values, of which some even have their sign reversed, hang on the gap, and on giving electrons and holes the same relaxation time.", "The highest power factor is sought among the dopings of 10¹⁷ to 10²¹ per cm³ that give the coefficient the carriers' own sign, and leave the Fermi level within 0.5 eV of the gap. At 300 and 600 K its coefficient is under 100 μV/K in size, so the carriers' own conduction of heat would leave a poor thermoelectric.", "The remaining notes are on the crystal's structure and ground state.", "The ground state's bands, in r²SCAN+rVV10, touch or overlap only slightly, and that functional can close a real gap."]}, "run_times": {"this_property": ["r²SCAN single point, 2 runs (12 atoms): 18 s (32 k-points) and 38 s (135 k-points) on 4 vCPUs (AMD EPYC).", "r²SCAN single point with band energies, 3 runs (12 atoms, 84 k-points): from 18 s (bands at 34 k-points) to 25 s (bands at 151 k-points) on 16 vCPUs (AMD EPYC), summing to 63 s.", "r²SCAN single point with band energies (12 atoms, 84 k-points, bands at 6 k-points): 32 s on 4 vCPUs (AMD EPYC).", "r²SCAN+SOC single point with band energies, 16 runs (12 atoms, 4×4×4 k-mesh): from 46 s (bands at 8 k-points) to 2.5 min (bands at 65 k-points) on 16 vCPUs (AMD EPYC), summing to 26 min.", "Gaussian-process model of a hybrid's correction to the bands, 5 runs: 4 to 7 s each on 4 vCPUs (AMD EPYC), summing to 31 s.", "HSE06+SOC single point with band energies, 8 runs (12 atoms, 18 k-points, light settings): from 2.9 min to 4.1 min (both of those: bands at 6 k-points) on 32 vCPUs (AMD EPYC), summing to 27 min.", "BoltzTraP2, band interpolation and Boltzmann transport (12 atoms, 16 bands, 644 irreducible k-points): 40 s on 4 vCPUs (AMD EPYC).", "BoltzTraP2, band interpolation and search for valleys (12 atoms, 16 bands, 644 irreducible k-points): 28 s on 4 vCPUs (AMD EPYC).", "Together these used 22 vCPU-hours."]}}